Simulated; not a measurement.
{"formula": "Ba2YInTe5", "space_group": "Cmc2_1", "property": "effective masses", "method": {"name": "r²SCAN+rVV10 without spin–orbit coupling or phonons, as the bare bands' conductivity masses, averaged over each edge's carriers at 300 K", "program": "The DFT code and BoltzTraP2 26.3.1", "known_error": "In our tests against HSE06 with spin–orbit coupling, r²SCAN's mean masses were 8% off for the electrons of 12 semiconductors and 13% off for the holes of nine, which were mostly too light."}, "notes": ["A carrier's mass is the harmonic mean over directions.", "The distance to the next band is the least at one k-point, among the states within 0.1 eV of the edge.", "Spin–orbit coupling on its heavy atoms can change the masses markedly.", "The remaining notes are on the crystal's structure and ground state.", "Without spin–orbit coupling, a narrow gap in r²SCAN+rVV10 of a compound of Sb, Te, Hg or Tl can be too wide as well as too narrow.", "With spin–orbit coupling a gap in r²SCAN+rVV10 is usually too narrow, so it needn't be nearer the real one than the gap without."], "structure": {"cell": {"a": 4.545, "b": 20.228, "c": 14.189}, "sites": [["Ba", "4a", 0, 0.1191, 0], ["Ba", "4a", 0, 0.1304, 0.3663], ["Y", "4a", 0, 0.2088, 0.6642], ["In", "4a", 0, 0.444, 0.249], ["Te", "4a", 0, 0.049, 0.6316], ["Te", "4a", 0, 0.2922, 0.0207], ["Te", "4a", 0, 0.3097, 0.3174], ["Te", "4a", 0, 0.3563, 0.681], ["Te", "4a", 0, 0.4956, 0.921]], "relaxed_in": "r²SCAN+rVV10", "starting_structure": "a measured one from the Crystallography Open Database"}, "values": {"electron_mass_mₑ": 0.27, "electron_masses_by_direction_mₑ": {"along a": 0.15, "along c": 0.27, "along b": 1.2}, "electron_density_of_states_mass_mₑ": 0.32, "effective_density_of_conduction_states_at_300_K_per_cm3": 4.4e+18, "conduction_bottom_at": "Γ", "distance_to_the_next_conduction_band_eV": 0.37, "hole_mass_mₑ": 0.86, "hole_masses_by_direction_mₑ": {"along b": 0.44, "along a": 1.5, "along c": 1.8}, "hole_density_of_states_mass_mₑ": 1.0, "effective_density_of_valence_states_at_300_K_per_cm3": 2.6e+19, "valence_top_at": "Γ", "distance_to_the_next_valence_band_eV": 0.0}, "ground_state": {"method": "r²SCAN+rVV10", "program": "dft", "energy_above_hull_meV_per_atom": 0, "magnetic_order": "none"}, "run_times": {"this_property": ["r²SCAN+rVV10 single point with band energies, 6 runs (18 atoms, 20 k-points): from 23 s (bands at 26 k-points) to 2.2 min (bands at 320 k-points) on 16 vCPUs (AMD EPYC), summing to 8.4 min.", "BoltzTraP2, band interpolation and Boltzmann transport (18 atoms, 7 bands, 445 irreducible k-points): 7 s on 4 vCPUs (Intel Xeon).", "Together these used 2.3 vCPU-hours."]}}